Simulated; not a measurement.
{"formula": "Cs2HgSn3S8", "space_group": "P2_12_12_1", "property": "the gap in a hybrid that is tuned to an exact condition in this crystal", "method": {"name": "an optimally tuned hybrid, starting from the crystal as relaxed in r²SCAN+rVV10", "program": "Our DFT code; Quantum ESPRESSO 7.5 and the patched development version 8.0dev_s227 for the tuning; Wannier90 4.0.3", "run_in": "an optimally tuned hybrid with spin–orbit coupling", "in_general": "It is a PBE-based variant of Wing et al.'s hybrid (arXiv:2012.03278). Exact exchange has a share 1/ε∞ at long range. At short range it is tuned until removing an electron from a valence Wannier function costs its level's depth. Elements beyond Ni bring spin–orbit coupling. On 16 simple solids' measured cells, ours missed measured gaps by 0.13 eV on average, 0.4 at worst, allowing for omitted zero-point motion. Quantum ESPRESSO gives the energies, Wannier90 the function, pydefect the images' term and our DFT code the bands. Our own scripts find the share and the function's level and spread, and take spin–orbit coupling and off-mesh edges from a simpler hybrid.", "caveats": ["With r²SCAN's permittivity in place of a hybrid's, this version's gaps lay 0.1 eV under the published method's on average in 16 solids, and 0.3 eV under at most."]}, "notes": ["The crystal as relaxed in r²SCAN+rVV10 was calculated, with no atom moved, in a hybrid based on PBE whose share of exact exchange changes smoothly with the distance between electrons, from one value to another, and is half-way at 1.3 Å. That distance, set by a range parameter of 0.2 per bohr, is held fixed. Quantum ESPRESSO and Wannier90 tuned the share, and our DFT code gave the bands.", "None of the solids behind this hybrid's stated error has an element beyond Ba, so its error here may be larger."], "structure": {"cell": {"a": 7.676, "b": 12.216, "c": 17.966}, "sites": [["Cs", "4a", 0.2353, 0.1836, 0.1594], ["Cs", "4a", 0.2468, 0.1297, 0.5515], ["Hg", "4a", 0.0262, 0.9956, 0.3488], ["Sn", "4a", 0.0147, 0.4787, 0.653], ["Sn", "4a", 0.2318, 0.4242, 0.9845], ["Sn", "4a", 0.2364, 0.4487, 0.322], ["S", "4a", 0.0059, 0.1013, 0.7385], ["S", "4a", 0.0018, 0.614, 0.5518], ["S", "4a", 0.0246, 0.8815, 0.2283], ["S", "4a", 0.0334, 0.8687, 0.4617], ["S", "4a", 0.2305, 0.8625, 0.8528], ["S", "4a", 0.2316, 0.6282, 0.1594], ["S", "4a", 0.2365, 0.6178, 0.9506], ["S", "4a", 0.2421, 0.6422, 0.3575]], "relaxed_in": "r²SCAN+rVV10", "starting_structure": "a measured one from the Crystallography Open Database"}, "values": {"band_gap_by_the_optimally_tuned_hybrid_in_eV": 3.2, "excess_of_the_least_direct_gap_over_the_band_gap_by_the_optimally_tuned_hybrid_in_eV": 0, "tuned_share_of_exact_exchange_at_short_range_in_%": 28.1, "spread_of_the_Wannier_function_that_it's_tuned_on_in_Å²": 2.5}, "notes_on_the_results": {"notes": ["At long range the share is 21.1%, the inverse of the electronic permittivity, which by perturbation theory in r²SCAN is 4.73, the mean of the principal values 4.29, 4.80 and 5.12.", "The share at short range was tuned on a Wannier function of the topmost isolated valence bands (21 per formula unit). Of the functions nearest to S, which make up 94% of the levels near the valence top, it had the highest mean level in a first trial. Its centre is at S, and its spread is 2.50 Å².", "In exact theory, taking an electron out of the highest filled level costs just that level's depth. A solid's bands are too spread out to show whether a hybrid obeys this, so it is asked of the function. In a cell of 112 atoms, with 0.29 eV added for the hole's periodic images, taking the electron out cost within 0.01 eV of the depth at a share of 28%, and 0.08 eV less than the depth at a share of 32%. A straight line through those gives the tuned share, 28.1%. An error of a tenth in the images' term would move that by 1.4 points.", "Band gap in the tuned hybrid, with spin–orbit coupling: 3.20 eV, direct, at Γ. Without the coupling the band gap is 3.21 eV."]}, "run_times": {"this_calculation": ["Our DFT code, r²SCAN DFPT permittivity and Born charges with their ground state (56 atoms, 12 k-points, further k-points of its own for the field's response): 8.0 min on 16 vCPUs (Intel Xeon).", "pydefect, image-charge correction: 3 s on 4 vCPUs (AMD EPYC).", "Our DFT code, PBE0 single point with band energies (56 atoms, 4 k-points, bands at 6 k-points): 63 min on 32 vCPUs (AMD EPYC).", "Our DFT code, range-separated hybrid single point (56 atoms, 4 k-points): 5.2 min on 32 vCPUs (AMD EPYC).", "Our DFT code, r²SCAN+SOC single point with band energies (56 atoms, 4 k-points, with a search for the band edges over many further k-points): 3.6 min on 16 vCPUs (AMD EPYC).", "Our DFT code, PBE0+SOC single point (56 atoms, 4 k-points): 50 min on 32 vCPUs (AMD EPYC)."]}}